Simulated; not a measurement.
{"formula": "TiWC2", "space_group": "R-3m", "property": "electric field gradients and quadrupole couplings", "method": {"name": "r²SCAN", "program": "dft", "known_error": "In our tests on 74 crystals, 83 quadrupole couplings of various elements lay typically 10% from the measured ones, and within 25% four times in five, though small ones can be far off."}, "notes": ["The gradients are for atoms at rest. Vzz is the tensor's principal value of largest size. A coupling is the size of eQVzz/h, for the isotope's tabulated quadrupole moment Q (Stone, IAEA, INDC(NDS)-0833, 2021).", "Spin–orbit coupling is left out, which can move the gradients at and beside W. In our tests it moved some heavy elements' by next to nothing, and Bi's in Bi₂Se₃ by over half.", "We haven't compared a gradient at W with measurement, so the known error doesn't cover it."], "caution": "Some of these results are doubtful; see the notes after them.", "structure": {"cell": {"a": 3.059, "c": 15.089}, "sites": [["Ti", "3a", 0, 0, 0], ["W", "3b", 0, 0, 0.5], ["C", "6c", 0, 0, 0.2504]], "relaxed_in": "r²SCAN", "starting_structure": "a calculated one from the Alexandria database"}, "values": {"sites": {"Ti": {"Vzz_1e21_V_per_m2": 1.86, "asymmetry": 0.0, "Vzz_axis": "along c", "isotope": "49Ti", "quadrupole_coupling_size_MHz": 11.1, "highest_NQR_line_MHz": 2.38}, "W": {"Vzz_1e21_V_per_m2": -11.8, "asymmetry": 0.0}, "C": {"Vzz_1e21_V_per_m2": -0.15, "asymmetry": 0.0}}}, "ground_state": {"method": "r²SCAN", "program": "dft", "energy_above_hull_meV_per_atom": 110, "magnetic_order": "none"}, "notes_on_the_results": {"notes": ["At W and C, a coarser mesh of k-points may change the gradient by up to a quarter, or by 0.04 × 10²¹ V/m² where it is small.", "The remaining notes are on the crystal's structure and ground state.", "The crystal lies 110 meV per atom above another structure of this formula, one from our own calculations in space group P6_3/mmc."]}, "run_times": {"this_property": ["r²SCAN single point with electric field gradients (4 atoms, 23,328 k-points): 15 s on 16 vCPUs (Intel Xeon).", "r²SCAN single point with electric field gradients (4 atoms, 10,584 k-points): 25 s on 4 vCPUs (Intel Xeon).", "Together these used 5.7 vCPU-minutes."]}}